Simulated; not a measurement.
{"material": "amorphous SiO₂/largely crystalline HfO₂ with an oxide layer of 50% Ac and 50% Zr", "family": "dipole layers between amorphous silica and largely crystalline hafnia", "design": {"dopant": "Zr", "codopant": "Ac", "share": 50}, "added_cations_1e14_per_cm2": {"Ac": 3.63, "Zr": 3.63}, "method": "Learned potentials made this structure. NEP89 quenched the two films, and PET-MAD relaxed them, and then, with every mass set to 25 u, melted the middle of the stack at 5000 K, held it at 3200 K for 4.5 ps, cooled it to 1400 K in 9 ps and then to 100 K, and relaxed it. r²SCAN at 500 eV (PAW, Γ point, dipole correction) then relaxed it for up to 12 steps, towards 0.12 eV/Å. Atoms tagged 0 stayed where the potentials put them, and those tagged 2 moved as one body. The undoped stacks' and crystalline oxides' values were calculated beforehand in the DFT code, with the same PAW files. A threshold shift is the vacuum step of a blank, which is the same stack with a layer of HfO₂, less this stack's.", "check_against_measurements": "This method missed its check: for six elements, differences between mean shifts were 0.32 V off, where 0.25 was allowed and predicting no change gives 0.44. That supports a large change's direction, and not its size. The other quantities are unchecked. No measured shift was compared for Ac. No measured shift was compared for Zr.", "limits": "There is no silicon channel, gate metal or fixed charge, and the layer was put at the interface by hand. The potentials have no explicit long-range electrostatics. PET-MAD's energies favour large dipoles more than r²SCAN's do, so it probably exaggerates differences between layers. The slab's free faces can set its gap. The melt's height is fixed by an assumed volume for each oxide, which the added thickness mostly repeats.", "note": "This is one small glass. Its step scatters from glass to glass by 0.6 to 1.2 V, depending on the layer, so only the mean of many is a prediction. A state's shares are as the DFT code divides it among the atoms, and another division would give other shares.", "zero_of_the_shifts": "The blank only adds HfO₂ to HfO₂, which should shift nothing, yet its vacuum step lies 0.26 ± 0.05 V from that of the stack with no layer, for an unknown cause. So the zero of these shifts is unsure by about that much, and those from the blank were mostly more negative than the measured ones.", "threshold_shift_of_all_cells_V": {"mean": -0.488, "standard_error": 0.071, "cells": 126, "mean_from_the_stack_with_no_layer": -0.225}, "r2SCAN": {"vacuum_step_hafnia_less_silica_eV": 0.266, "slab_gap_eV": 3.388, "highest_filled_state_shares": {"O": 0.95, "Si": 0.0, "Hf": 0.03, "Zr": 0.01, "Ac": 0.01}, "lowest_empty_state_shares": {"O": 0.3, "Si": 0.03, "Hf": 0.0, "Zr": 0.67, "Ac": 0.0}, "threshold_shift_V": -1.292, "largest_force_left_eV_per_angstrom": 1.604, "dopants": {"Ac": {"effective_coordination_number": 6.07, "oxygen_bond_angstrom": 2.546, "share_of_its_oxygens_on_Si": 0.27, "share_of_its_oxygens_on_Hf": 0.68}, "Zr": {"effective_coordination_number": 5.23, "oxygen_bond_angstrom": 2.067, "share_of_its_oxygens_on_Si": 0.44, "share_of_its_oxygens_on_Hf": 0.31}}, "Si_O_Si_bridges": 43, "oxygens_on_one_Si": 10, "O_O_bonds": 0}, "structure_from_the_learned_potentials": {"cell_angstrom": [10.5, 10.5, 29.0], "elements": "O Si O Si O O O O O O Si O Si O O O O Si O Si O O O Si O O Si O O O O Si Si Si O O Si O Si O O O O O O O Si Si Si O Si O Si Si O Si O O O O Si O Si Si O O O O O O Si O O Hf O O O O O O O Hf O O Hf O O Hf Hf Hf Hf O O O O O Hf O O O O O Hf O Hf Hf Hf O Hf O Hf Hf O O O Hf O Hf Hf O O O O Hf O O O O O O Hf O O Hf O O Hf O O Hf Hf O O O O Zr O Zr O Ac Zr O O O O Ac O Zr O O Ac Ac O O O O", "tags": "1000110001011011010110111001100111110001110011100010011110000100000001001121121222111222111222112121122121211221121121122122122221122211211222111111111111111111111111", "positions_angstrom": [[9.17, 10.474, 11.95], [8.499, 0.38, 6.269], [6.005, 5.307, 7.861], [9.253, 5.872, 6.804], [5.631, 2.562, 11.528], [7.032, 3.636, 9.673], [2.183, 1.842, 8.049], [8.112, 10.235, 7.712], [0.698, 2.908, 6.129], [6.234, 9.053, 9.296], [9.8, 2.844, 6.976], [10.035, 6.025, 10.387], [0.96, 1.718, 9.148], [5.594, 0.103, 7.242], [4.589, 4.582, 16.448], [9.82, 8.608, 10.082], [1.512, 9.627, 7.718], [6.243, 8.026, 10.57], [10.091, 1.973, 8.312], [9.107, 7.176, 9.685], [4.4, 3.905, 9.625], [7.318, 10.379, 5.257], [6.841, 1.038, 9.618], [4.077, 3.672, 15.181], [3.585, 1.392, 10.492], [7.854, 5.862, 5.971], [1.434, 7.113, 5.954], [1.034, 9.363, 12.11], [2.211, 6.045, 10.68], [1.994, 0.681, 5.689], [9.397, 4.352, 7.342], [1.635, 8.079, 13.04], [10.276, 9.845, 11.037], [1.603, 3.136, 11.77], [0.635, 6.88, 12.643], [2.803, 8.413, 9.704], [5.011, 2.874, 6.054], [5.503, 6.865, 5.753], [4.252, 7.87, 5.761], [6.153, 8.668, 12.035], [3.094, 7.898, 12.239], [0.77, 0.358, 10.12], [9.069, 6.907, 8.067], [4.816, 9.271, 5.045], [7.612, 7.116, 10.36], [2.449, 3.827, 15.185], [7.02, 2.303, 10.644], [2.5, 8.381, 8.11], [2.096, 2.129, 6.445], [8.59, 2.023, 6.246], [3.317, 7.241, 10.752], [5.71, 4.23, 5.472], [5.738, 3.947, 8.737], [0.752, 5.815, 11.426], [8.107, 2.439, 11.824], [4.188, 2.862, 10.852], [0.667, 4.383, 12.193], [1.685, 7.072, 7.574], [0.053, 6.23, 5.836], [9.991, 10.393, 5.962], [1.025, 9.971, 6.188], [4.44, 2.112, 15.413], [6.66, 10.376, 8.424], [6.28, 5.552, 6.26], [3.852, 8.416, 7.228], [5.303, 1.534, 5.172], [3.381, 3.003, 6.02], [5.571, 2.79, 7.598], [1.128, 8.597, 5.359], [1.158, 2.892, 10.229], [5.718, 0.02, 5.619], [2.946, 6.941, 5.268], [1.191, 0.064, 20.346], [8.249, 9.627, 17.949], [6.386, 9.211, 22.135], [6.369, 5.342, 18.216], [7.126, 7.934, 18.643], [6.384, 3.964, 22.136], [10.148, 0.196, 18.234], [8.136, 3.638, 23.947], [8.136, 8.89, 23.948], [4.634, 5.079, 22.43], [1.177, 7.808, 20.228], [4.574, 0.072, 20.188], [9.808, 1.386, 19.859], [9.885, 9.213, 22.131], [1.142, 1.196, 23.895], [8.134, 10.327, 22.421], [1.22, 4.037, 18.559], [2.947, 1.449, 19.789], [6.746, 7.045, 16.556], [9.888, 1.238, 21.94], [4.636, 1.196, 23.894], [2.882, 3.966, 22.137], [7.649, 5.492, 15.636], [0.225, 2.95, 17.185], [4.636, 10.326, 22.422], [4.718, 2.599, 20.004], [1.133, 3.636, 23.955], [1.161, 5.291, 20.298], [7.911, 8.595, 16.291], [6.385, 6.489, 21.945], [2.884, 7.742, 23.526], [8.153, 5.736, 20.312], [2.884, 2.489, 23.522], [4.669, 4.037, 18.458], [9.885, 2.492, 23.523], [4.59, 5.311, 20.213], [1.052, 9.253, 18.83], [1.13, 8.889, 23.949], [1.135, 5.077, 22.429], [9.959, 6.542, 19.773], [8.127, 0.029, 20.163], [2.887, 1.242, 21.934], [8.212, 2.523, 19.496], [2.872, 6.714, 19.827], [4.631, 3.636, 23.95], [6.324, 6.572, 19.813], [4.444, 9.247, 18.338], [9.888, 3.961, 22.136], [8.128, 1.199, 23.892], [1.018, 2.553, 19.911], [1.141, 6.449, 23.898], [1.134, 10.329, 22.421], [4.892, 7.555, 17.251], [2.89, 6.492, 21.942], [2.883, 9.217, 22.14], [9.884, 6.488, 21.945], [8.137, 6.448, 23.9], [10.104, 1.392, 14.538], [6.378, 1.398, 19.677], [6.383, 1.239, 21.936], [4.636, 8.886, 23.948], [6.386, 7.74, 23.527], [2.777, 0.059, 18.237], [10.113, 5.295, 18.23], [9.885, 7.744, 23.524], [4.911, 9.91, 15.923], [6.157, 10.426, 18.187], [6.383, 2.491, 23.52], [8.137, 5.078, 22.427], [4.635, 6.446, 23.904], [6.01, 2.522, 17.822], [4.553, 7.89, 19.872], [1.899, 8.27, 14.569], [8.484, 1.246, 13.565], [2.931, 2.811, 18.182], [2.698, 0.238, 11.825], [8.018, 0.903, 16.85], [6.943, 4.705, 13.539], [6.112, 1.02, 16.16], [4.896, 7.005, 10.474], [6.903, 0.104, 14.274], [2.525, 8.042, 18.059], [5.658, 7.357, 14.745], [3.145, 6.635, 16.026], [7.461, 2.729, 14.696], [5.498, 9.219, 13.963], [2.815, 5.384, 18.25], [9.78, 8.216, 18.592], [1.584, 1.67, 15.789], [8.323, 3.6, 17.145], [1.613, 1.74, 12.607], [3.916, 10.335, 13.191], [3.151, 3.614, 11.825], [4.778, 4.406, 13.926]]}, "structure_after_r2SCAN": {"cell_angstrom": [10.5, 10.5, 29.0], "elements": "O Si O Si O O O O O O Si O Si O O O O Si O Si O O O Si O O Si O O O O Si Si Si O O Si O Si O O O O O O O Si Si Si O Si O Si Si O Si O O O O Si O Si Si O O O O O O Si O O Hf O O O O O O O Hf O O Hf O O Hf Hf Hf Hf O O O O O Hf O O O O O Hf O Hf Hf Hf O Hf O Hf Hf O O O Hf O Hf Hf O O O O Hf O O O O O O Hf O O Hf O O Hf O O Hf Hf O O O O Zr O Zr O Ac Zr O O O O Ac O Zr O O Ac Ac O O O O", "tags": "1000110001011011010110111001100111110001110011100010011110000100000001001121121222111222111222112121122121211221121121122122122221122211211222111111111111111111111111", "positions_angstrom": [[9.393, 10.536, 12.007], [8.499, 0.38, 6.269], [6.005, 5.307, 7.861], [9.253, 5.872, 6.804], [5.668, 2.544, 11.47], [7.052, 3.596, 9.609], [2.183, 1.842, 8.049], [8.112, 10.235, 7.712], [0.698, 2.908, 6.129], [6.244, 8.926, 9.036], [9.8, 2.844, 6.976], [9.974, 5.975, 10.396], [0.955, 1.698, 9.131], [5.594, 0.103, 7.242], [5.125, 4.713, 15.707], [9.734, 8.592, 10.074], [1.512, 9.627, 7.718], [6.199, 7.947, 10.323], [10.091, 1.973, 8.312], [9.084, 7.141, 9.683], [4.421, 3.965, 9.642], [7.318, 10.379, 5.257], [6.819, 0.966, 9.63], [4.345, 3.868, 14.537], [3.644, 1.419, 10.343], [7.854, 5.862, 5.971], [1.434, 7.113, 5.954], [1.138, 9.24, 11.888], [2.158, 5.99, 10.55], [1.994, 0.681, 5.689], [9.397, 4.352, 7.342], [1.626, 8.037, 12.949], [10.326, 9.817, 10.981], [1.58, 3.048, 11.758], [0.618, 6.828, 12.588], [2.815, 8.396, 9.707], [5.011, 2.874, 6.054], [5.503, 6.865, 5.753], [4.252, 7.87, 5.761], [6.129, 8.785, 11.642], [3.111, 7.658, 12.24], [0.793, 0.298, 10.005], [9.069, 6.907, 8.067], [4.816, 9.271, 5.045], [7.558, 7.003, 10.267], [2.741, 4.088, 14.785], [7.052, 2.269, 10.609], [2.5, 8.381, 8.11], [2.096, 2.129, 6.445], [8.59, 2.023, 6.246], [3.306, 7.137, 10.708], [5.71, 4.23, 5.472], [5.738, 3.947, 8.737], [0.747, 5.755, 11.383], [8.232, 2.448, 11.645], [4.216, 2.864, 10.831], [0.666, 4.329, 12.144], [1.685, 7.072, 7.574], [0.053, 6.23, 5.836], [9.991, 10.393, 5.962], [1.025, 9.971, 6.188], [4.646, 2.28, 14.702], [6.66, 10.376, 8.424], [6.28, 5.552, 6.26], [3.852, 8.416, 7.228], [5.303, 1.534, 5.172], [3.381, 3.003, 6.02], [5.571, 2.79, 7.598], [1.128, 8.597, 5.359], [1.119, 2.853, 10.213], [5.718, 0.02, 5.619], [2.946, 6.941, 5.268], [1.662, 0.32, 19.467], [8.786, 9.816, 17.062], [6.944, 9.468, 21.288], [6.966, 5.523, 17.432], [7.742, 8.166, 17.843], [6.942, 4.222, 21.29], [10.675, 0.351, 17.258], [8.695, 3.896, 23.1], [8.694, 9.147, 23.101], [5.192, 5.336, 21.583], [1.703, 8.052, 19.397], [5.118, 0.309, 19.34], [10.462, 1.701, 18.887], [10.443, 9.47, 21.285], [1.701, 1.453, 23.048], [8.693, 10.585, 21.575], [1.797, 4.276, 17.908], [3.503, 1.703, 19.001], [7.267, 7.181, 15.858], [10.446, 1.495, 21.094], [5.195, 1.453, 23.047], [3.441, 4.223, 21.29], [8.184, 5.705, 14.858], [0.58, 2.883, 17.054], [5.195, 10.584, 21.576], [5.27, 2.844, 19.222], [1.692, 3.894, 23.108], [1.712, 5.567, 19.487], [8.349, 8.759, 15.427], [6.944, 6.746, 21.098], [3.443, 8.0, 22.68], [8.704, 5.992, 19.475], [3.443, 2.747, 22.675], [5.232, 4.278, 17.714], [10.444, 2.749, 22.676], [5.158, 5.574, 19.402], [1.571, 9.464, 17.988], [1.689, 9.147, 23.102], [1.693, 5.334, 21.583], [10.494, 6.775, 18.921], [8.738, 0.285, 19.282], [3.446, 1.5, 21.088], [8.734, 2.751, 18.688], [3.457, 7.008, 19.022], [5.189, 3.894, 23.104], [6.858, 6.836, 18.988], [4.984, 9.514, 17.516], [10.447, 4.219, 21.289], [8.686, 1.457, 23.045], [1.694, 2.848, 19.322], [1.7, 6.706, 23.052], [1.692, 10.586, 21.575], [5.458, 7.623, 16.697], [3.448, 6.75, 21.096], [3.442, 9.474, 21.293], [10.443, 6.745, 21.098], [8.695, 6.705, 23.054], [10.363, 2.309, 14.285], [6.993, 1.635, 18.909], [6.942, 1.496, 21.089], [5.195, 9.143, 23.101], [6.944, 7.997, 22.68], [3.255, 0.33, 17.434], [10.716, 5.495, 17.402], [10.444, 8.002, 22.677], [5.207, 10.046, 15.518], [6.794, 10.682, 17.409], [6.942, 2.748, 22.673], [8.695, 5.335, 21.58], [5.194, 6.703, 23.058], [6.571, 2.743, 17.075], [5.13, 8.165, 19.158], [1.832, 8.44, 14.445], [8.798, 1.46, 13.53], [3.45, 3.051, 17.409], [2.77, 0.13, 11.552], [8.475, 0.966, 15.648], [7.128, 4.869, 12.935], [6.396, 1.325, 15.509], [4.867, 6.92, 10.309], [6.936, 0.402, 13.638], [3.132, 8.308, 17.319], [6.028, 7.435, 14.178], [3.666, 6.808, 15.303], [7.513, 2.934, 14.293], [5.745, 9.386, 13.602], [3.4, 5.616, 17.509], [10.322, 8.402, 17.707], [2.002, 1.776, 15.336], [8.881, 3.839, 16.354], [1.702, 1.587, 12.475], [3.986, 10.205, 12.885], [3.117, 3.543, 11.778], [4.86, 4.713, 13.244]]}, "run_times": ["melt and quench of 2 cells with the learned potential PET-MAD, 64 runs (166 atoms): 3,029 to 5,940 s each on 4 vCPUs (AMD EPYC, Intel Xeon).", "r²SCAN relaxation, 128 runs (166 atoms): 300 to 3,095 s each on 16 vCPUs (AMD EPYC, Intel Xeon).", "HSE06 single point, 4 runs (166 atoms): 790 to 1,558 s each on 16 vCPUs (AMD EPYC, Intel Xeon)."]}